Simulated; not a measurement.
{"formula": "CuScO2", "space_group": "P6_3/mmc", "property": "point defect", "of": {"defect": "Mg on Sc's site"}, "method": {"name": "r²SCAN supercell at one k-point, searched from several starting structures in PBEsol, relaxed in VASP, given its energies by single points in our DFT code, corrected for its size, and set against HSE06's band edges", "program": "VASP 6.6.1 for the supercells' structures, with our DFT code for their energies, our DFT code for the band edges and the permittivity, and pydefect 0.10.1 for the correction", "known_error": "Twenty-four acceptors' levels were 0.26 eV from measured ones on average, and mostly too deep; formation energies were 0.5 eV off for Schottky and Frenkel pairs, nearly all in halides, and a like calculation of neutral oxygen vacancies was 0.8 eV off. All those tests but the oxygen vacancies' had VASP's energies for the supercells, and not our DFT code's. The cells weren't relaxed again in our DFT code, which would usually change the energies only slightly."}, "notes": ["Charges from +1 to −1 were calculated, in a supercell of 72 atoms whose images lie 9.6 Å apart. There, at one mean-value k-point, away from Γ, VASP relaxed six defect structures with PBEsol, and then, with r²SCAN, the best at each charge that the defect held. A relaxation stops, often at its first step in the second functional, once it is predicted to gain under 4 meV more in the first or 8 meV in the second, and that gain is counted. One that runs out of steps may have up to 50 meV left. The size correction (after Kumagai and Oba) uses a static permittivity of 8.0 to 14.7 by axis.", "The remaining notes are on the crystal's structure and ground state.", "r²SCAN binds monovalent Cu in oxides too weakly against divalent Cu and the metal, by about 0.1 eV for each Cu atom in our test against measurement. So it makes Cu₂O unstable against CuO and Cu, though the real one is stable.", "r²SCAN puts Cu's and Ag's filled d levels too high, so such a compound's gap is typically 0.8 to 1.5 eV too narrow, and can close."], "caution": "Some of these results are doubtful; see the notes after them.", "values": {"host_band_gap_eV": 3.67, "stable_charges": [0, -1], "further_charges_may_be_stable": true, "transition_levels": [{"charges": "0/-1", "above_valence_band_eV": null, "below_conduction_band_eV": null}], "formation_energy_with_fermi_level_at_valence_band_top_eV": {"0": null, "-1": 1.23}, "formation_energy_with_fermi_level_in_mid_gap_eV": -0.61, "growth_for_these_energies": {"favours_the_defect": "most", "chemical_potentials_from_elements_at_0_K_eV": {"Mg": -4.4, "Sc": -7.33}, "in_equilibrium_with": ["the phases into which the crystal would decompose, in its place", "solid CuO from the Materials Project", "solid MgO from the Materials Project"]}}, "structure": {"cell": {"a": 3.216, "c": 11.351}, "sites": [["Cu", "2c", "1/3", "2/3", 0.25], ["Sc", "2a", 0, 0, 0], ["O", "4f", "1/3", "2/3", 0.0895]], "relaxed_in": "r²SCAN", "starting_structure": "a measured one from the Crystallography Open Database"}, "ground_state": {"method": "r²SCAN", "program": "our DFT code", "energy_above_hull_meV_per_atom": 12, "magnetic_order": "none"}, "notes_on_the_results": {"notes": ["Aligned by the mean electrostatic potential, HSE06's valence-band top lies 0.69 eV below r²SCAN's, and its conduction-band bottom 0.36 eV above r²SCAN's, whose gap is 2.62 eV with the supercell's settings. Unless it is said below, a deep level stays put while those edges move, so its depth changes by that edge's shift.", "The formation energies and levels are from single points in our DFT code with r²SCAN, at the same k-point, on the structures that VASP relaxed: the perfect cell's and the defect's at a charge of −1. The elements' energies are our DFT code's too, as the chemical potentials are. The structures, the spins, the orbitals that decide which states count and the band masses are VASP's. So are r²SCAN's own gap and band edges above.", "The level (0/−1) isn't settled: at a charge of 0, no state was found that holds its hole, but with a calculated band mass of 5.7 free-electron masses that would be bound too tightly for a hydrogen-like model. It isn't known whether the defect can turn positive.", "At a charge of −1, it has 6 O at 2.13 Å, where Sc had 6 O at 2.12 Å.", "These energies put the crystal 12 meV per atom above its competing phases of other formulas, which is within the functional's error, so it is taken as level with them, which narrows the chemical potentials' range or fixes them.", "These further numbers aren't settled. With a calculated band mass of 5.7 free-electron masses, a hydrogen-like model would bind the hole at a charge of 0 by roughly 0.53 eV, though it doesn't hold for so tight an orbit.", "These numbers aren't settled, and are only for information. With the Fermi level at the valence-band top, the formation energy came out at 1.03 eV or less at a charge of 0. A bound isn't a run's energy, but that of the next charge with a weakly bound carrier added.", "O₂ is taken as no richer than at 1000 K and 1 bar, and all else is at 0 K. With the Fermi level less than 2.44 eV below the conduction-band bottom its energy is below zero, so it would form until it had pushed the Fermi level back.", "Only the nearest neighbours are listed, so longer bonds may be left out. HSE06 often makes so wide a gap too narrow, by a few tenths of an eV or, in the widest, by over 2 eV, so levels may lie further from one edge or both than is given, and one just inside the true gap may be missed. The edges' error also passes into the formation energies of charged states, and of those with a shallow or localised carrier."]}, "run_times": {"this_property": ["Our DFT code, r²SCAN single point, 3 runs: from 5 s (8 atoms, 98 k-points) to 24 s (72 atoms, 1 k-point, charged cell) on 4 vCPUs, summing to 40 s.", "Our DFT code, HSE06 single point with band energies (8 atoms, 98 k-points, bands at 4 k-points): 30 s on 16 vCPUs (AMD EPYC).", "Our DFT code, r²SCAN single point with band energies (8 atoms, 243 k-points, bands at 4 k-points): 5 s on 4 vCPUs (AMD EPYC).", "Our DFT code, r²SCAN DFPT Γ-point phonons, permittivity and Born charges with their ground state (8 atoms, 243 k-points, further k-points of its own for the field's response): 18 s on 16 vCPUs (AMD EPYC).", "pydefect, finite-size charge corrections, 8 runs: 2 to 4 s each on 4 vCPUs, summing to 22 s.", "Its runs, timed or not, include those on the perfect crystal, and any on an element, but not those behind its hull of competing phases."]}}